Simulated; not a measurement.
{"formula": "Mg3RhPt2", "space_group": "P4/mmm", "property": "plasma frequency and Fermi velocity", "method": {"name": "r²SCAN", "program": "The DFT code and BoltzTraP2 26.3.1", "known_error": "In our tests on 28 metals, its plasma frequencies missed the measured ones by 13% in the median and were mostly too high, most of all in the magnets Fe and FeSn, at 1.7 and 2.6 times the measured."}, "notes": ["BoltzTraP2 interpolated the bands from 216 irreducible k-points. The sums over the Fermi surface are at 300 K, without spin–orbit coupling. The plasma frequency is Drude's, unscreened. All electrons are taken to have one mean free path λ, which isn't calculated. Correlations that make electrons heavier are left out."], "values": {"plasma_frequency_eV": 5.07, "rms_fermi_velocity_1e5_m_per_s": 7.44, "resistivity_times_mean_free_path_1e-16_ohm_m2": 16.2, "lowest_plasma_frequency_eV": 5.01, "highest_plasma_frequency_eV": 5.19, "resistivity_times_mean_free_path_along_best_axis_1e-16_ohm_m2": 15.1, "resistivity_times_mean_free_path_along_worst_axis_1e-16_ohm_m2": 19.1}, "structure": {"cell": {"a": 3.127, "c": 9.276}, "sites": [["Mg", "1a", 0, 0, 0], ["Mg", "2g", 0, 0, 0.3398], ["Rh", "1d", 0.5, 0.5, 0.5], ["Pt", "2h", 0.5, 0.5, 0.1688]], "relaxed_in": "r²SCAN", "starting_structure": "a calculated one from the Alexandria database"}, "ground_state": {"method": "r²SCAN", "program": "dft", "energy_above_hull_meV_per_atom": 25, "magnetic_order": "none"}, "notes_on_the_results": {"notes": ["The plasma frequency is 5.01 eV in the ab plane and 5.19 along c, with a root mean square of 5.07. On their own k-mesh, these sums have 0.27 states per eV and atom at the Fermi level.", "The resistivity times λ is 15.1 × 10⁻¹⁶ Ω m² in the ab plane and 19.1 along c, with a harmonic mean of 16.2.", "The remaining notes are on the crystal's structure and ground state.", "The crystal lies 25 meV per atom above another structure of this formula, one built by analogy with a form of Li₂Mg₃Rh, in space group P-3m1."]}, "run_times": {"this_property": ["r²SCAN single point with band energies, 3 runs (6 atoms, 486 k-points): from 12 s (bands at 90 k-points) to 16 s (bands at 320 k-points) on 4 vCPUs (Intel Xeon), summing to 44 s.", "BoltzTraP2, band interpolation and Boltzmann transport, 2 runs (6 atoms, 7 bands): 19 s (90 irreducible k-points) and 19 s (216 irreducible k-points) on 4 vCPUs (AMD EPYC).", "Together these used 5.5 vCPU-minutes."]}}